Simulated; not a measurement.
{"formula": "K4Pa3UN8", "space_group": "R-3m", "property": "relaxed structure and formation energy", "method": {"name": "r²SCAN", "program": "dft", "known_error": "On compounds of Pa to Cm in our tests, with or without rVV10, it missed over 50 measured formation enthalpies by 0.07 to 0.08 eV per atom and 147 volumes by 2.2% on average. Its competing phases and elements may have used any of our builds. Put on one zero, their energies agreed within 0.13 meV per atom in nine of ten, but about one magnetic run in fifty ended in another state."}, "notes": ["A learned potential took the relaxation's first steps, and DFT finished it. No distortion of lower symmetry was looked for, except any that an order of spins or orbitals brings, so the crystal may be unstable against one.", "The values with spin–orbit coupling rest on a further run, with no atom moved and the spins started along c. All the others leave it out. With Pa to Cm we haven't tested the coupling's effect on the formation energy against measurement, and it can differ much between functionals and between programs.", "The hull is built from a list of measured and predicted phases of these elements, in the same method. Most of those were relaxed by a learned potential and then loosely by DFT, which in a few left the potential's cell as it was.", "In our tests the cohesive energies of Th to Cm missed by up to 1 eV per atom.", "A label such as K1 counts that element's sites, in the structure's order.", "The formation energy is relative to bcc K, tetragonal Pa, α-U and N₂ molecules.", "Our list of phases has no other structure of this formula, so none was compared.", "Few compounds of Pa have been made, so a missing competing phase is likelier than usual.", "A partly filled 5f shell has several states in r²SCAN, and a calculation can end in one that is up to 0.1 eV per atom above the lowest, with another gap and another ranking of the magnetic orders. In our tests against measurement, r²SCAN bound U₂N₃ too strongly, by 0.12 to 0.15 eV per atom, though it had UN's formation energy right.", "The moments on uranium are the spins alone, without the orbital moment, which opposes the spin and is usually as large or larger. The real moments on uranium, and their order, may be quite different, or they may vanish.", "Protactinium and uranium have no stable isotopes, so this crystal is radioactive.", "Whether the band gap is direct is left open, since the calculated cell, of 32 atoms, is nearly 8 copies of a smaller one, whose bands it folds together. r²SCAN puts the filled 5f levels of uranium too high and the empty ones too low, so the real gap may be much wider than r²SCAN's.", "With spin–orbit coupling a gap in r²SCAN is usually too narrow, so it needn't be nearer the real one than the gap without.", "r²SCAN can choose the wrong magnetic order, or give one to a crystal that really has none."], "values": {"formation_energy_eV_per_atom": -1.368, "energy_above_hull_meV_per_atom": 0, "cohesive_energy_eV_per_atom": 5.51, "band_gap_eV": 1.19, "density_g_per_cm3": 7.01, "volume_Å3_per_atom": 17.75, "magnetic_order": "antiferromagnetic", "kind_of_order_is_decided_in_this_method": true, "net_moment_μB_per_formula_unit": 0.0, "formation_energy_with_spin_orbit_eV_per_atom": -1.395, "band_gap_with_spin_orbit_eV": 1.02, "dimensions_of_bonding": 3, "is_polar": false, "nearest_neighbours_Å": {"U–N": 2.29, "Pa–N": 2.31, "K–N": 2.99}, "neighbours": {"K1": "6 N at 3.01 Å", "K2": "6 N (4 at 2.99 and 2 at 3.00 Å)", "Pa": "6 N (2 at 2.31 and 4 at 2.32 Å), 4 Pa at 3.59 Å and 2 U at 3.59 Å [PaN₆ octahedron, angles 77 to 103°]", "U": "6 N at 2.29 Å and 6 Pa at 3.59 Å [UN₆ octahedron, angles 78 to 102°]", "N1": "3 Pa at 2.31 Å and 3 K at 3.00 Å", "N2": "1 U at 2.29 Å, 2 Pa at 2.32 Å and 3 K (2 at 2.99 and 1 at 3.01 Å)"}, "shortest_distances_of_other_pairs_Å": {"K–K": 3.59, "K–Pa": 3.8, "K–U": 3.8}, "lowest_mixture_of_other_formulas": [{"formula": "KPaN2", "space_group": "R-3m", "share_of_atoms": 0.75, "formation_energy_eV_per_atom": -1.409, "structure_is_from": "Alexandria"}, {"formula": "KUN2", "space_group": "R-3m", "share_of_atoms": 0.25, "formation_energy_eV_per_atom": -1.244, "structure_is_from": "our own calculations"}], "energy_above_that_mixture_meV_per_atom": 0}, "structure": {"cell": {"a": 7.17, "c": 19.137}, "sites": [["K", "3a", 0, 0, 0], ["K", "9e", 0.5, 0, 0], ["Pa", "9d", 0.5, 0, 0.5], ["U", "3b", 0, 0, 0.5], ["N", "6c", 0, 0, 0.2202], ["N", "18h", 0.1652, 0.8348, 0.5537]], "relaxed_in": "r²SCAN", "before_relaxation": {"source": "a calculated one from the Alexandria database", "space_group": "R-3m", "cell": {"a": 7.196, "c": 19.289}, "sites": [["K", "3a", 0, 0, 0], ["K", "9e", 0.5, 0, 0], ["Pa", "9d", 0.5, 0, 0.5], ["U", "3b", 0, 0, 0.5], ["N", "6c", 0, 0, 0.2194], ["N", "18h", 0.1644, 0.8356, 0.5529]]}}, "notes_on_the_results": {"notes": ["Through its 6 N, Pa shares edges with 4 Pa and 2 U. Through its 6 N, U shares edges with 6 Pa. That count leaves out K.", "The spins lie 7.2 Å or more apart and hardly couple, so they would be paramagnetic at all but the lowest temperatures."]}, "run_times": {"relaxation_and_ground_state": ["The learned potential PET-OMat, first guess at the structure, which DFT may not use (16 atoms): 7 s on 4 vCPUs (Intel Xeon).", "r²SCAN single point, 6 runs: from 12 s (16 atoms, 25 k-points, light settings) to 38 s (16 atoms, 50 k-points, spin-polarised) on 4 vCPUs, summing to 2.0 min.", "r²SCAN single point, 5 runs (spin-polarised): from 8 s (32 atoms, 16 k-points, light settings) to 98 s (32 atoms, 100 k-points) on 16 vCPUs, summing to 2.3 min.", "r²SCAN relaxation (16 atoms, 4×4×4 k-mesh, spin-polarised, 7 steps): 43 s on 16 vCPUs (AMD EPYC).", "r²SCAN single point with band energies, 4 runs (32 atoms, spin-polarised): from 17 s (12 k-points, bands at 13 k-points) to 1.7 min (100 k-points, bands at 68 k-points) on 16 vCPUs (AMD EPYC), summing to 4.1 min.", "r²SCAN+SOC single point with band energies, 2 runs (32 atoms, 12 k-points): 67 s (with a search for the band edges over many further k-points) and 75 s (bands at 13 k-points) on 16 vCPUs.", "Together these used 2.7 vCPU-hours."]}}